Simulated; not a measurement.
{"formula": "ScCo2RhB", "space_group": "P4/mmm", "property": "altermagnetism and spin splitting", "method": {"name": "r²SCAN", "program": "dft", "known_error": "Its classing of a given order agreed with a second analysis for all 137 antiferromagnets in our tests, so it is as sure as the calculated order and structure."}, "notes": ["The remaining notes are on the crystal's structure and ground state.", "r²SCAN puts the magnetic metals Cr, Fe and Co too low in energy beside many of their compounds, so one that has been made can seem unstable, most of all where that element is among its competing phases.", "r²SCAN can give a metal moments that are too large, or that the real one lacks, and can choose the wrong order."], "values": {"is_altermagnet": false, "largest_spin_moment_within_a_sphere_μB": 1.13, "best_other_order_less_best_altermagnet_meV_per_magnetic_atom": -105}, "structure": {"cell": {"a": 3.895, "c": 4.061}, "sites": [["Sc", "1a", 0, 0, 0], ["Co", "2e", 0, 0.5, 0.5], ["Rh", "1c", 0.5, 0.5, 0], ["B", "1d", 0.5, 0.5, 0.5]], "relaxed_in": "r²SCAN", "starting_structure": "a calculated one from the Alexandria database"}, "ground_state": {"method": "r²SCAN", "program": "dft", "energy_above_hull_meV_per_atom": 118, "magnetic_order": "antiferromagnetic"}, "notes_on_the_results": {"notes": ["In the calculated order, spins are parallel out to 3.90 Å, and opposed in all of the Co–Co pairs at 4.06 Å and in all at 4.91 Å. The real crystal's pattern can be another.", "It isn't an altermagnet, since a translation takes one spin's atoms to the other's, which makes the two spins' bands the same at every k-point. Of the orders that were searched, the best altermagnet lies 105 meV per Co higher. That compares the best order of each sort on the structure and k-points of the search's rougher runs, and so leaves out what each gains by relaxing."]}}